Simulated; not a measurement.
{"material": "Zr(0001) on B-ended Ta₂B(001) (CuAl₂ structure)", "family": "metal films on borides", "design": {"metal": "Zr(0001)", "substrate": "Ta2B(001):B"}, "interface": "Zr(0001) on B-ended Ta₂B(001) (CuAl₂ structure)", "metal_structure": "hcp", "model": "A clean film on a clean face, at 0 K. It is strained to a common cell with at least six of its atoms to a layer, and never to a smaller one or a multiple of that, even where the two lattices match, so it usually meets the face at many different sites. The work of adhesion is the work to part them, or twice the metal's surface energy if that is less. The contact angle follows from it by the Young–Dupré equation.", "method": "r²SCAN+rVV10 with PAW at 450 eV, in the DFT code. The learned potential PET-MAD searched for the face's reconstruction and the film's placing, and DFT relaxed the lowest that it found, with the ceramic's lower half held and the film's outer layers rigid. There is no dipole correction. Each material's crystal and surface energy, and an insulator's band edges, were calculated once beforehand, and aren't among this design's timed runs.", "check_against_measurements": {"summary": "The work of adhesion was compared with published wetting, mostly read at second hand (Samsonov 1973, Passerone 2006 and 2007, and others). Nearly all is of liquid drops, whose works were divided by 0.78, the median ratio of the liquids' measured tensions to the calculated surface energies. On 18 pairs, changes were 1.21 J/m² off, against 1.36 for predicting none. All 18 were calculated to wet fully, though 13 were measured at over 90°, perhaps on oxidised faces. Each value is then twice the metal's surface energy, whatever the substrate. With one disputed pair, Cu on TiB₂, the method is no better than predicting no change. The height is unchecked. Those pairs are all on TiB₂, ZrB₂ and HfB₂, so the other borides are unchecked, as are films of Sb, Bi and compounds.", "properties": {"work of adhesion": {"bar": "missed, with an error in a change of 1.21 J/m² where at most 0.45 was allowed, and 55% of signs right where 80% were needed", "least_change_taken_as_resolved": "1.3 J/m²"}}}, "known_limit": "The work to part is the strained film's, while the metal's surface energy is the unstrained one. The contact angle, the cap on the work of adhesion and any interface energy therefore mix the two, and may be biased where the strain changes the film's area by over 5%, as it does in this cell. The size of that bias wasn't calculated.", "warnings": ["This face's ending names its highest atoms, or an ionic crystal's highest cation, which needn't make up its whole outer plane."], "work_of_adhesion_J_per_m2": 3.9, "work_to_part_J_per_m2": 4.55, "work_to_part_before_sides_relax_J_per_m2": 5.4, "work_to_part_by_PET_MAD_J_per_m2": 4.17, "given_back_as_sides_relax_J_per_m2": {"film": 0.35, "ceramic": 0.49}, "contact_angle_degrees": 0, "metal_surface_energy_J_per_m2": 1.95, "ceramic_surface_energy_mean_of_both_faces_J_per_m2": 3.34, "first_layer_above_highest_ceramic_atom_angstrom": 1.51, "first_layer_to_nearest_ceramic_atom": {"Zr–Ta": {"least_angstrom": 2.71, "mean_angstrom": 2.85, "film_atoms": 14, "film_atoms_near_the_least": 14, "near_means_within_angstrom": 0.35}, "Zr–B": {"least_angstrom": 2.44, "mean_angstrom": 2.53, "film_atoms": 14, "film_atoms_near_the_least": 14, "near_means_within_angstrom": 0.35}}, "in_the_top_angstrom_of_a_cell_of_the_bare_face": "2 B and 4 Ta", "area_angstrom2": 133.4, "film_principal_strains": [0.0312, 0.0206], "angle_as_laid_between_film_shortest_in_plane_bond_and_face_shortest_repeat_degrees": 0.0, "k_mesh": [5, 1, 1], "crystals": ["Ta₂B is indexed in I4/mcm, with a = 5.775 Å, c = 4.853 Å, as DFT relaxed it. It started from the Crystallography Open Database's entry 1511330, which PET-MAD relaxed first."], "structure_relaxed_by_PET_MAD": {"cell_angstrom": [[5.775, 0.0, 0.0], [0.0, 23.101, 0.0], [0.0, 0.0, 28.624]], "elements": ["Ta", "Ta", "Ta", "Ta", "Ta", "Ta", "Ta", "Ta", "Ta", "Ta", "Ta", "Ta", "Ta", "Ta", "Ta", "Ta", "B", "B", "B", "B", "B", "B", "B", "B", "Ta", "Ta", "Ta", "Ta", "Ta", "Ta", "Ta", "Ta", "Ta", "Ta", "Ta", "Ta", "Ta", "Ta", "Ta", "Ta", "B", "B", "B", "B", "B", "B", "B", "B", "Ta", "Ta", "Ta", "Ta", "Ta", "Ta", "Ta", "Ta", "Ta", "Ta", "Ta", "Ta", "Ta", "Ta", "Ta", "Ta", "B", "B", "B", "B", "B", "B", "B", "B", "Ta", "Ta", "Ta", "Ta", "Ta", "Ta", "Ta", "Ta", "Ta", "Ta", "Ta", "Ta", "Ta", "Ta", "Ta", "Ta", "B", "B", "B", "B", "B", "B", "B", "B", "Zr", "Zr", "Zr", "Zr", "Zr", "Zr", "Zr", "Zr", "Zr", "Zr", "Zr", "Zr", "Zr", "Zr", "Zr", "Zr", "Zr", "Zr", "Zr", "Zr", "Zr", "Zr", "Zr", "Zr", "Zr", "Zr", "Zr", "Zr", "Zr", "Zr", "Zr", "Zr", "Zr", "Zr", "Zr", "Zr", "Zr", "Zr", "Zr", "Zr", "Zr", "Zr", "Zr", "Zr", "Zr", "Zr", "Zr", "Zr", "Zr", "Zr", "Zr", "Zr", "Zr", "Zr", "Zr", "Zr"], "positions_angstrom": [[4.829, 1.934, 5.5], [4.829, 7.709, 5.5], [4.829, 13.484, 5.5], [4.829, 19.26, 5.5], [0.947, 3.842, 5.5], [0.947, 9.617, 5.5], [0.947, 15.392, 5.5], [0.947, 21.167, 5.5], [1.934, 0.948, 5.5], [1.934, 6.723, 5.5], [1.934, 12.498, 5.5], [1.934, 18.273, 5.5], [3.841, 4.83, 5.501], [3.841, 10.606, 5.501], [3.841, 16.381, 5.501], [3.841, 22.156, 5.501], [2.888, 2.888, 6.632], [2.888, 8.663, 6.632], [2.888, 14.438, 6.632], [2.888, 20.214, 6.632], [0.0, 0.001, 6.638], [0.0, 5.776, 6.638], [0.0, 11.551, 6.638], [0.0, 17.326, 6.638], [1.92, 4.808, 7.89], [1.92, 10.583, 7.89], [1.92, 16.358, 7.89], [1.92, 22.134, 7.89], [4.807, 3.856, 7.889], [4.807, 9.631, 7.889], [4.807, 15.406, 7.889], [4.807, 21.181, 7.889], [3.855, 0.968, 7.889], [3.855, 6.743, 7.889], [3.855, 12.519, 7.889], [3.855, 18.294, 7.889], [0.968, 1.92, 7.89], [0.968, 7.696, 7.89], [0.968, 13.471, 7.89], [0.968, 19.246, 7.89], [0.0, 0.0, 9.082], [0.0, 5.775, 9.082], [0.0, 11.55, 9.082], [0.0, 17.326, 9.082], [2.888, 2.888, 9.082], [2.888, 8.663, 9.082], [2.888, 14.438, 9.082], [2.888, 20.213, 9.082], [4.8, 1.912, 10.363], [4.802, 7.695, 10.366], [4.783, 13.451, 10.356], [4.825, 19.269, 10.295], [0.972, 3.859, 10.368], [0.976, 9.639, 10.361], [0.948, 15.385, 10.295], [0.99, 21.199, 10.356], [1.907, 0.968, 10.365], [1.913, 6.75, 10.367], [1.912, 12.512, 10.344], [1.919, 18.313, 10.309], [3.86, 4.8, 10.369], [3.866, 10.582, 10.366], [3.851, 16.341, 10.306], [3.864, 22.14, 10.349], [2.886, 2.862, 11.735], [2.888, 8.686, 11.735], [2.867, 14.438, 11.651], [2.907, 20.214, 11.647], [5.773, -0.028, 11.733], [5.775, 5.776, 11.755], [5.779, 11.57, 11.725], [5.775, 17.325, 11.566], [1.939, 4.81, 12.81], [1.979, 10.678, 12.766], [1.895, 16.375, 12.621], [1.899, 22.045, 12.864], [4.826, 3.81, 12.801], [4.816, 9.666, 12.828], [4.73, 15.482, 12.774], [4.882, 21.077, 12.708], [3.802, 0.88, 12.774], [3.835, 6.745, 12.805], [3.888, 12.612, 12.868], [3.871, 18.272, 12.606], [0.954, 1.886, 12.82], [0.945, 7.744, 12.797], [0.896, 13.56, 12.697], [1.048, 19.166, 12.786], [5.723, -0.038, 13.685], [5.775, 5.773, 13.764], [5.838, 11.573, 13.668], [5.766, 17.323, 13.508], [2.897, 2.844, 13.774], [2.874, 8.708, 13.767], [2.781, 14.502, 13.64], [2.986, 20.148, 13.646], [10.415, 1.799, 15.369], [7.525, 0.614, 15.394], [9.751, 4.853, 15.361], [6.862, 3.69, 15.357], [10.438, 7.836, 15.367], [7.545, 6.746, 15.372], [9.823, 11.044, 15.388], [6.916, 9.733, 15.365], [10.188, 14.562, 15.514], [7.319, 12.91, 15.349], [10.053, 18.372, 15.303], [7.245, 16.353, 15.329], [9.92, 21.818, 15.341], [7.076, 20.227, 15.478], [6.195, 1.756, 18.063], [9.097, 0.064, 18.041], [6.126, 5.038, 18.023], [9.02, 3.297, 18.008], [6.158, 8.246, 18.079], [9.048, 6.572, 18.081], [6.189, 11.532, 17.968], [9.035, 9.775, 18.0], [6.329, 14.83, 17.948], [9.134, 13.118, 17.988], [6.271, 18.164, 17.89], [9.181, 16.524, 17.904], [6.212, 21.614, 17.967], [9.172, 19.848, 17.937], [10.088, 1.669, 20.555], [7.2, 0.019, 20.555], [10.088, 4.969, 20.555], [7.2, 3.319, 20.555], [10.088, 8.269, 20.555], [7.2, 6.619, 20.555], [10.088, 11.569, 20.555], [7.2, 9.919, 20.555], [10.088, 14.87, 20.555], [7.2, 13.219, 20.555], [10.088, 18.17, 20.555], [7.2, 16.52, 20.555], [10.088, 21.47, 20.555], [7.2, 19.82, 20.555], [6.237, 1.669, 23.124], [9.125, 0.019, 23.124], [6.237, 4.969, 23.124], [9.125, 3.319, 23.124], [6.237, 8.269, 23.124], [9.125, 6.619, 23.124], [6.237, 11.569, 23.124], [9.125, 9.919, 23.124], [6.237, 14.87, 23.124], [9.125, 13.219, 23.124], [6.237, 18.17, 23.124], [9.125, 16.52, 23.124], [6.237, 21.47, 23.124], [9.125, 19.82, 23.124]]}, "structure_relaxed_by_DFT": {"cell_angstrom": [[5.775, 0.0, 0.0], [0.0, 23.101, 0.0], [0.0, 0.0, 28.624]], "elements": ["Ta", "Ta", "Ta", "Ta", "Ta", "Ta", "Ta", "Ta", "Ta", "Ta", "Ta", "Ta", "Ta", "Ta", "Ta", "Ta", "B", "B", "B", "B", "B", "B", "B", "B", "Ta", "Ta", "Ta", "Ta", "Ta", "Ta", "Ta", "Ta", "Ta", "Ta", "Ta", "Ta", "Ta", "Ta", "Ta", "Ta", "B", "B", "B", "B", "B", "B", "B", "B", "Ta", "Ta", "Ta", "Ta", "Ta", "Ta", "Ta", "Ta", "Ta", "Ta", "Ta", "Ta", "Ta", "Ta", "Ta", "Ta", "B", "B", "B", "B", "B", "B", "B", "B", "Ta", "Ta", "Ta", "Ta", "Ta", "Ta", "Ta", "Ta", "Ta", "Ta", "Ta", "Ta", "Ta", "Ta", "Ta", "Ta", "B", "B", "B", "B", "B", "B", "B", "B", "Zr", "Zr", "Zr", "Zr", "Zr", "Zr", "Zr", "Zr", "Zr", "Zr", "Zr", "Zr", "Zr", "Zr", "Zr", "Zr", "Zr", "Zr", "Zr", "Zr", "Zr", "Zr", "Zr", "Zr", "Zr", "Zr", "Zr", "Zr", "Zr", "Zr", "Zr", "Zr", "Zr", "Zr", "Zr", "Zr", "Zr", "Zr", "Zr", "Zr", "Zr", "Zr", "Zr", "Zr", "Zr", "Zr", "Zr", "Zr", "Zr", "Zr", "Zr", "Zr", "Zr", "Zr", "Zr", "Zr"], "positions_angstrom": [[4.829, 1.934, 5.5], [4.829, 7.709, 5.5], [4.829, 13.484, 5.5], [4.829, 19.26, 5.5], [0.947, 3.842, 5.5], [0.947, 9.617, 5.5], [0.947, 15.392, 5.5], [0.947, 21.167, 5.5], [1.934, 0.948, 5.5], [1.934, 6.723, 5.5], [1.934, 12.498, 5.5], [1.934, 18.273, 5.5], [3.841, 4.83, 5.501], [3.841, 10.606, 5.501], [3.841, 16.381, 5.501], [3.841, 22.156, 5.501], [2.888, 2.888, 6.632], [2.888, 8.663, 6.632], [2.888, 14.438, 6.632], [2.888, 20.214, 6.632], [0.0, 0.001, 6.638], [0.0, 5.776, 6.638], [0.0, 11.551, 6.638], [0.0, 17.326, 6.638], [1.92, 4.808, 7.89], [1.92, 10.583, 7.89], [1.92, 16.358, 7.89], [1.92, 22.134, 7.89], [4.807, 3.856, 7.889], [4.807, 9.631, 7.889], [4.807, 15.406, 7.889], [4.807, 21.181, 7.889], [3.855, 0.968, 7.889], [3.855, 6.743, 7.889], [3.855, 12.519, 7.889], [3.855, 18.294, 7.889], [0.968, 1.92, 7.89], [0.968, 7.696, 7.89], [0.968, 13.471, 7.89], [0.968, 19.246, 7.89], [0.0, 0.0, 9.082], [0.0, 5.775, 9.082], [0.0, 11.55, 9.082], [0.0, 17.326, 9.082], [2.888, 2.888, 9.082], [2.888, 8.663, 9.082], [2.888, 14.438, 9.082], [2.888, 20.213, 9.082], [4.804, 1.918, 10.325], [4.805, 7.703, 10.331], [4.784, 13.454, 10.317], [4.827, 19.271, 10.273], [0.967, 3.852, 10.329], [0.97, 9.634, 10.327], [0.948, 15.383, 10.272], [0.99, 21.204, 10.318], [1.908, 0.961, 10.327], [1.914, 6.743, 10.332], [1.916, 12.51, 10.314], [1.922, 18.313, 10.283], [3.858, 4.816, 10.329], [3.867, 10.587, 10.328], [3.854, 16.344, 10.283], [3.859, 22.146, 10.316], [2.889, 2.87, 11.589], [2.891, 8.682, 11.623], [2.868, 14.435, 11.567], [2.906, 20.223, 11.562], [5.774, -0.009, 11.654], [5.777, 5.78, 11.654], [5.777, 11.57, 11.648], [5.778, 17.331, 11.507], [1.938, 4.8, 12.758], [1.98, 10.664, 12.718], [1.924, 16.38, 12.571], [1.899, 22.048, 12.835], [4.821, 3.816, 12.744], [4.81, 9.67, 12.788], [4.728, 15.48, 12.761], [4.889, 21.099, 12.66], [3.8, 0.902, 12.732], [3.846, 6.75, 12.763], [3.882, 12.609, 12.831], [3.864, 18.284, 12.577], [0.974, 1.9, 12.777], [0.954, 7.742, 12.751], [0.892, 13.556, 12.659], [1.061, 19.175, 12.78], [5.721, 0.0, 13.641], [5.778, 5.777, 13.756], [5.84, 11.564, 13.669], [5.778, 17.328, 13.469], [2.901, 2.854, 13.808], [2.88, 8.701, 13.759], [2.768, 14.482, 13.648], [3.014, 20.179, 13.673], [10.421, 1.803, 15.309], [7.524, 0.591, 15.34], [9.733, 4.864, 15.27], [6.841, 3.691, 15.281], [10.466, 7.847, 15.3], [7.568, 6.743, 15.295], [9.845, 11.054, 15.354], [6.915, 9.733, 15.282], [10.183, 14.527, 15.464], [7.336, 12.912, 15.295], [10.052, 18.357, 15.252], [7.284, 16.306, 15.258], [9.965, 21.823, 15.266], [7.143, 20.174, 15.479], [6.221, 1.73, 17.99], [9.112, 0.027, 17.956], [6.114, 5.024, 17.952], [9.028, 3.31, 17.933], [6.162, 8.269, 18.007], [9.059, 6.585, 18.009], [6.211, 11.543, 17.898], [9.028, 9.79, 17.929], [6.336, 14.833, 17.883], [9.124, 13.138, 17.924], [6.256, 18.087, 17.841], [9.166, 16.563, 17.855], [6.213, 21.636, 17.881], [9.267, 19.841, 17.885], [10.089, 1.668, 20.464], [7.201, 0.018, 20.464], [10.089, 4.968, 20.464], [7.201, 3.318, 20.464], [10.089, 8.268, 20.464], [7.201, 6.618, 20.464], [10.089, 11.568, 20.464], [7.201, 9.918, 20.464], [10.089, 14.868, 20.464], [7.201, 13.218, 20.464], [10.089, 18.168, 20.464], [7.201, 16.518, 20.464], [10.089, 21.468, 20.464], [7.201, 19.818, 20.464], [6.239, 1.668, 23.033], [9.126, 0.018, 23.033], [6.239, 4.968, 23.033], [9.126, 3.318, 23.033], [6.239, 8.268, 23.033], [9.126, 6.618, 23.033], [6.239, 11.568, 23.033], [9.126, 9.918, 23.033], [6.239, 14.868, 23.033], [9.126, 13.218, 23.033], [6.239, 18.168, 23.033], [9.126, 16.518, 23.033], [6.239, 21.468, 23.033], [9.126, 19.818, 23.033]]}, "work_of_adhesion_is_capped": "The calculated work to part is larger than the metal's own work of cohesion, so the work of adhesion is the latter. The work to part is the interface's, and a margin of under about 0.1 J/m² doesn't settle which would break first.", "notes_on_the_results": {"warnings": ["The ceramic's top, from which the height is taken, is at its highest B, and 0.42 Å above the bare face's. Of the atoms in its outer 1 Å, 7 of 8 B have risen by 0.26 to 0.42 Å and 2 of 16 Ta have sunk by 0.16 Å. The rest have kept their heights within 0.1 Å."]}, "run_times": ["search of a film's placings with PET-MAD (152 atoms): 161 s on 16 vCPUs (AMD EPYC).", "r²SCAN+rVV10 relaxation of a slab, 5 runs (56 to 152 atoms): 48 to 722 s each on 16 vCPUs (AMD EPYC)."]}